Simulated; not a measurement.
{"formula": "Bi2WO6", "space_group": "Aea2", "property": "shifts of the vibrations at Γ with pressure", "method": {"name": "harmonic modes at Γ, from force constants by perturbation theory in r²SCAN, in cells with 2% less and more volume, with the shape and atoms relaxed", "program": "The DFT code, with our own scripts for the modes and their slopes", "known_error": "In our tests on 14 insulators without moments, half of 62 measured slopes, all under 10 cm⁻¹ per GPa, were met within 0.4, and nine in ten within 1.1."}, "notes": ["A Grüneisen parameter is −d ln ν/d ln V, and a slope is that times the frequency over the bulk modulus, both at zero pressure and 0 K.", "A line whose frequency is imaginary or zero is given no shift.", "In our tests, two codes' Grüneisen parameters differed by up to 0.15 for lines above 170 cm⁻¹, and mostly by up to 0.4 for those from 90 to 150, and none under 90 was compared. For a line near 90 cm⁻¹ that pressure softens fast, they were −5.9 and −4.4.", "Polar modes are taken at their transverse frequencies.", "A negative frequency is an imaginary one.", "Wavevectors q are in the reciprocal axes of the conventional cell. After ≡ comes the shortest equivalent one.", "The vibrations are calculated without spin–orbit coupling, which can shift them with such heavy atoms."], "caution": "Some of these results are doubtful; see the notes after them.", "structure": {"cell": {"a": 5.497, "b": 16.555, "c": 5.518}, "sites": [["Bi", "8b", 0.0246, 0.1733, 0], ["W", "4a", 0, 0, 0.4634], ["O", "8b", 0.0776, 0.1071, 0.3889], ["O", "8b", 0.2342, 0.2495, 0.7132], ["O", "8b", 0.2433, 0.4794, 0.1707]], "relaxed_in": "r²SCAN", "starting_structure": "a calculated one from the Materials Project"}, "values": {"highest_mode_slope_cm-1_per_GPa": 7.7, "highest_mode_gruneisen_parameter": 0.54, "least_gruneisen_parameter_of_modes_from_50_cm-1": -1.9, "modes": [{"frequency_cm-1": -33, "symmetry": "B2", "allowed_in": "Raman and infrared", "gruneisen_parameter": null, "slope_cm-1_per_GPa": null, "kinetic_energy_and_motion": "O 94%"}, {"frequency_cm-1": 58, "symmetry": "B1", "allowed_in": "Raman and infrared", "gruneisen_parameter": 1.7, "slope_cm-1_per_GPa": 1.4, "kinetic_energy_and_motion": "W 44%, Bi 43%"}, {"frequency_cm-1": 63, "symmetry": "B2", "allowed_in": "Raman and infrared", "gruneisen_parameter": -0.1, "slope_cm-1_per_GPa": -0.1, "kinetic_energy_and_motion": "Bi 86%"}, {"frequency_cm-1": 64, "symmetry": "A1", "allowed_in": "Raman and infrared", "gruneisen_parameter": 0.9, "slope_cm-1_per_GPa": 0.9, "kinetic_energy_and_motion": "Bi 47%, W 40%"}, {"frequency_cm-1": 70, "symmetry": "A2", "allowed_in": "Raman", "gruneisen_parameter": 0.4, "slope_cm-1_per_GPa": 0.4, "kinetic_energy_and_motion": "Bi 99%"}, {"frequency_cm-1": 80, "symmetry": "B1", "allowed_in": "Raman and infrared", "gruneisen_parameter": 0.7, "slope_cm-1_per_GPa": 0.8, "kinetic_energy_and_motion": "Bi 79%, O 16%"}, {"frequency_cm-1": 86, "symmetry": "A2", "allowed_in": "Raman", "gruneisen_parameter": 0.5, "slope_cm-1_per_GPa": 0.6, "kinetic_energy_and_motion": "Bi 99%"}, {"frequency_cm-1": 89, "symmetry": "B2", "allowed_in": "Raman and infrared", "gruneisen_parameter": 1.7, "slope_cm-1_per_GPa": 2.2, "kinetic_energy_and_motion": "Bi 49%, W 32%, O 19%"}, {"frequency_cm-1": 93, "symmetry": "A1", "allowed_in": "Raman and infrared", "gruneisen_parameter": 0.2, "slope_cm-1_per_GPa": 0.3, "kinetic_energy_and_motion": "Bi 85%"}, {"frequency_cm-1": 105, "symmetry": "A2", "allowed_in": "Raman", "gruneisen_parameter": 0.6, "slope_cm-1_per_GPa": 0.8, "kinetic_energy_and_motion": "Bi 97%"}, {"frequency_cm-1": 124, "symmetry": "A1", "allowed_in": "Raman and infrared", "gruneisen_parameter": 1.6, "slope_cm-1_per_GPa": 2.9, "kinetic_energy_and_motion": "O 98%"}, {"frequency_cm-1": 133, "symmetry": "B1", "allowed_in": "Raman and infrared", "gruneisen_parameter": -1.9, "slope_cm-1_per_GPa": -3.6, "kinetic_energy_and_motion": "O 86%"}, {"frequency_cm-1": 137, "symmetry": "A1", "allowed_in": "Raman and infrared", "gruneisen_parameter": 3.0, "slope_cm-1_per_GPa": 6.0, "kinetic_energy_and_motion": "Bi 65%, O 35%"}, {"frequency_cm-1": 150, "symmetry": "B2", "allowed_in": "Raman and infrared", "gruneisen_parameter": 1.3, "slope_cm-1_per_GPa": 2.9, "kinetic_energy_and_motion": "Bi 89%"}, {"frequency_cm-1": 154, "symmetry": "B1", "allowed_in": "Raman and infrared", "gruneisen_parameter": 1.0, "slope_cm-1_per_GPa": 2.2, "kinetic_energy_and_motion": "Bi 80%, W 16%"}, {"frequency_cm-1": 178, "symmetry": "B1", "allowed_in": "Raman and infrared", "gruneisen_parameter": 0.09, "slope_cm-1_per_GPa": 0.2, "kinetic_energy_and_motion": "W 62%, O 21%, Bi 17%"}, {"frequency_cm-1": 187, "symmetry": "B2", "allowed_in": "Raman and infrared", "gruneisen_parameter": 2.94, "slope_cm-1_per_GPa": 8.0, "kinetic_energy_and_motion": "W 74%, O 23%"}, {"frequency_cm-1": 196, "symmetry": "A2", "allowed_in": "Raman", "gruneisen_parameter": 1.53, "slope_cm-1_per_GPa": 4.4, "kinetic_energy_and_motion": "W 76%, O 23%"}, {"frequency_cm-1": 211, "symmetry": "A1", "allowed_in": "Raman and infrared", "gruneisen_parameter": 1.01, "slope_cm-1_per_GPa": 3.1, "kinetic_energy_and_motion": "O 65%, Bi 35%"}, {"frequency_cm-1": 234, "symmetry": "B1", "allowed_in": "Raman and infrared", "gruneisen_parameter": 0.23, "slope_cm-1_per_GPa": 0.8, "kinetic_energy_and_motion": "O 90%"}, {"frequency_cm-1": 248, "symmetry": "B2", "allowed_in": "Raman and infrared", "gruneisen_parameter": 0.87, "slope_cm-1_per_GPa": 3.1, "kinetic_energy_and_motion": "O 92%"}, {"frequency_cm-1": 250, "symmetry": "B1", "allowed_in": "Raman and infrared", "gruneisen_parameter": 1.52, "slope_cm-1_per_GPa": 5.5, "kinetic_energy_and_motion": "O 91%"}, {"frequency_cm-1": 268, "symmetry": "A1", "allowed_in": "Raman and infrared", "gruneisen_parameter": -0.58, "slope_cm-1_per_GPa": -2.3, "kinetic_energy_and_motion": "O 94%"}, {"frequency_cm-1": 289, "symmetry": "B2", "allowed_in": "Raman and infrared", "gruneisen_parameter": 0.39, "slope_cm-1_per_GPa": 1.6, "kinetic_energy_and_motion": "O 93%"}, {"frequency_cm-1": 291, "symmetry": "A2", "allowed_in": "Raman", "gruneisen_parameter": 1.04, "slope_cm-1_per_GPa": 4.4, "kinetic_energy_and_motion": "O 97%"}, {"frequency_cm-1": 296, "symmetry": "A1", "allowed_in": "Raman and infrared", "gruneisen_parameter": -1.12, "slope_cm-1_per_GPa": -4.8, "kinetic_energy_and_motion": "O 86%"}, {"frequency_cm-1": 297, "symmetry": "B1", "allowed_in": "Raman and infrared", "gruneisen_parameter": -0.54, "slope_cm-1_per_GPa": -2.3, "kinetic_energy_and_motion": "O 84%, W 16%"}, {"frequency_cm-1": 302, "symmetry": "A2", "allowed_in": "Raman", "gruneisen_parameter": 0.19, "slope_cm-1_per_GPa": 0.8, "kinetic_energy_and_motion": "O 90%"}, {"frequency_cm-1": 307, "symmetry": "B2", "allowed_in": "Raman and infrared", "gruneisen_parameter": 0.24, "slope_cm-1_per_GPa": 1.1, "kinetic_energy_and_motion": "O 97%"}, {"frequency_cm-1": 321, "symmetry": "A2", "allowed_in": "Raman", "gruneisen_parameter": 1.06, "slope_cm-1_per_GPa": 4.9, "kinetic_energy_and_motion": "O 98%"}, {"frequency_cm-1": 340, "symmetry": "A2", "allowed_in": "Raman", "gruneisen_parameter": -0.12, "slope_cm-1_per_GPa": -0.6, "kinetic_energy_and_motion": "O 97%"}, {"frequency_cm-1": 346, "symmetry": "A1", "allowed_in": "Raman and infrared", "gruneisen_parameter": -0.35, "slope_cm-1_per_GPa": -1.8, "kinetic_energy_and_motion": "O 95%"}, {"frequency_cm-1": 354, "symmetry": "B2", "allowed_in": "Raman and infrared", "gruneisen_parameter": 0.0, "slope_cm-1_per_GPa": 0.0, "kinetic_energy_and_motion": "O 79%, W 19%"}, {"frequency_cm-1": 386, "symmetry": "A1", "allowed_in": "Raman and infrared", "gruneisen_parameter": 0.03, "slope_cm-1_per_GPa": 0.2, "kinetic_energy_and_motion": "O 99%"}, {"frequency_cm-1": 414, "symmetry": "B2", "allowed_in": "Raman and infrared", "gruneisen_parameter": 0.75, "slope_cm-1_per_GPa": 4.5, "kinetic_energy_and_motion": "O 94%"}, {"frequency_cm-1": 416, "symmetry": "B1", "allowed_in": "Raman and infrared", "gruneisen_parameter": 0.25, "slope_cm-1_per_GPa": 1.5, "kinetic_energy_and_motion": "O 99%"}, {"frequency_cm-1": 418, "symmetry": "A2", "allowed_in": "Raman", "gruneisen_parameter": 0.36, "slope_cm-1_per_GPa": 2.2, "kinetic_energy_and_motion": "O 100%"}, {"frequency_cm-1": 422, "symmetry": "A1", "allowed_in": "Raman and infrared", "gruneisen_parameter": 0.52, "slope_cm-1_per_GPa": 3.2, "kinetic_energy_and_motion": "O 100%"}, {"frequency_cm-1": 437, "symmetry": "B1", "allowed_in": "Raman and infrared", "gruneisen_parameter": 0.47, "slope_cm-1_per_GPa": 3.0, "kinetic_energy_and_motion": "O 98%"}, {"frequency_cm-1": 452, "symmetry": "A2", "allowed_in": "Raman", "gruneisen_parameter": 1.23, "slope_cm-1_per_GPa": 8.0, "kinetic_energy_and_motion": "O 100%"}, {"frequency_cm-1": 500, "symmetry": "B2", "allowed_in": "Raman and infrared", "gruneisen_parameter": 0.06, "slope_cm-1_per_GPa": 0.4, "kinetic_energy_and_motion": "O 98%"}, {"frequency_cm-1": 518, "symmetry": "B1", "allowed_in": "Raman and infrared", "gruneisen_parameter": 0.28, "slope_cm-1_per_GPa": 2.1, "kinetic_energy_and_motion": "O 97%"}, {"frequency_cm-1": 553, "symmetry": "A2", "allowed_in": "Raman", "gruneisen_parameter": 0.09, "slope_cm-1_per_GPa": 0.7, "kinetic_energy_and_motion": "O 98%"}, {"frequency_cm-1": 603, "symmetry": "B1", "allowed_in": "Raman and infrared", "gruneisen_parameter": 0.82, "slope_cm-1_per_GPa": 7.2, "kinetic_energy_and_motion": "O 91%; stretches W–O"}, {"frequency_cm-1": 682, "symmetry": "B2", "allowed_in": "Raman and infrared", "gruneisen_parameter": 0.44, "slope_cm-1_per_GPa": 4.3, "kinetic_energy_and_motion": "O 91%; stretches W–O"}, {"frequency_cm-1": 689, "symmetry": "A2", "allowed_in": "Raman", "gruneisen_parameter": 0.34, "slope_cm-1_per_GPa": 3.4, "kinetic_energy_and_motion": "O 95%; stretches W–O"}, {"frequency_cm-1": 703, "symmetry": "B1", "allowed_in": "Raman and infrared", "gruneisen_parameter": 0.33, "slope_cm-1_per_GPa": 3.4, "kinetic_energy_and_motion": "O 96%; stretches W–O"}, {"frequency_cm-1": 731, "symmetry": "A1", "allowed_in": "Raman and infrared", "gruneisen_parameter": 0.19, "slope_cm-1_per_GPa": 2.0, "kinetic_energy_and_motion": "O 96%; stretches W–O"}, {"frequency_cm-1": 803, "symmetry": "A1", "allowed_in": "Raman and infrared", "gruneisen_parameter": 0.0, "slope_cm-1_per_GPa": -0.1, "kinetic_energy_and_motion": "O 100%; stretches W–O"}, {"frequency_cm-1": 818, "symmetry": "B2", "allowed_in": "Raman and infrared", "gruneisen_parameter": 0.15, "slope_cm-1_per_GPa": 1.8, "kinetic_energy_and_motion": "O 91%; stretches W–O"}, {"frequency_cm-1": 990, "symmetry": "A2", "allowed_in": "Raman", "gruneisen_parameter": 0.54, "slope_cm-1_per_GPa": 7.7, "kinetic_energy_and_motion": "O 98%; stretches W–O"}], "bulk_modulus_GPa": 69, "percent_change_of_axes_for_1_percent_of_volume": {"a": 0.19, "b": 0.45, "c": 0.36}}, "ground_state": {"method": "r²SCAN", "program": "dft", "energy_above_hull_meV_per_atom": 0, "magnetic_order": "none"}, "notes_on_the_results": {"notes": ["The lowest frequency is too near zero to tell whether the crystal would distort, since for such a vibration a real one under 60 cm⁻¹ can't be told from an imaginary one.", "Its harmonic spectrum, by frozen waves, has a mode of 36i cm⁻¹ at the zone-boundary point q = (0, 0, 1) ≡ (0, 1, 0), so the crystal may distort at 0 K, and all of this is for the undistorted structure.", "The remaining notes are on the crystal's structure and ground state.", "Without spin–orbit coupling, a wide gap in r²SCAN of an oxide of Bi is typically within about 10% of the measured edge of absorption."]}, "run_times": {"this_property": ["r²SCAN relaxation in a fixed cell, 8 runs (18 atoms, 200 k-points): from 17 s (1 step) to 52 s (7 steps) on 16 vCPUs (AMD EPYC), summing to 4.6 min.", "r²SCAN DFPT Γ-point phonons with their ground state, 3 runs (18 atoms, 75 k-points): 57 to 79 s each on 16 vCPUs (AMD EPYC), summing to 3.5 min.", "Together these used 2.2 vCPU-hours."]}}